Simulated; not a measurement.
{"material": "amorphous Al₀.₇Y₀.₃O₁.₅ on monolayer WSe₂", "family": "amorphous insulators on monolayer channels", "design": {"channel": "WSe2", "host": "Al", "guest": "Y", "share": 0.3, "nitrogen": 0}, "what": "one periodic stack of amorphous Al₀.₇Y₀.₃O₁.₅ and monolayer WSe₂, with two interfaces", "formula": "Al38W12Y16H8O85Se24", "method": "A stack is periodic, with one perfect trigonal prismatic sheet of 12 formula units between the two faces of a film of the insulator. The film was melted and quenched alone by the learned potential PET-MAD, with every mass set to 25 u, and four hydrogens on each face, which extra anions balance (two H₂O in an oxide). Restraints kept it within 21 Å, the anions apart, and each hydrogen on an anion near its face. That potential, with D3's dispersion, laid the sheet on the film and set the stack's height. Then r²SCAN+rVV10 relaxed its atoms for up to about eight steps at Γ, and r²SCAN at one other k-point lined up the sheet and the film's middle by the potentials at their atoms. The insulator's edges are medians over 6 cells of the glass alone, which PET-MAD quenched and r²SCAN relaxed. They are from PBE0 with 1/ε∞ of exact exchange, in one snapshot of PET-MAD's zero-point and 300 K vibrations. The sheet is cut from the 2H crystal, as r²SCAN+rVV10 relaxes that. Its edges are the free sheet's in HSE06, each moved as spin–orbit coupling moves r²SCAN's. The code is our DFT code, but for the crystal, the spin–orbit shifts and the glass's ε∞, which are VASP's.", "check_against_measurements": {"summary": "This method failed its check, against 20 barriers for holes by photoemission on MoS₂ and WS₂ of one or more layers. A change of insulator was 1.31 eV off (root mean square), where 0.5 was allowed and predicting no change gives 1.28. The values were 1.0 eV off, and the worst, one each of TiO₂ and ZnO, 2.5 eV. Three changes of channel on silica were 0.95 eV off, against 0.57. Six conduction edges by internal photoemission were from 0.4 eV too low to 1.4 eV too high. These figures are from before hydrogen was tethered to the anions in the melt. The channel's gap, which the barrier for electrons subtracts, is unchecked, as are the density, the permittivity and the bonds.", "properties": {}}, "caveats": ["The barriers rest on the dipoles of the film's faces, which the potential and the assumed amount of hydrogen set, and the standard errors leave that out. The potential feels no long-range field, and nothing keeps a film unpolarised. So a stack's barriers are for the film's middle, between faces whose own can differ by 2 eV. An insulator that is grown on a sheet may meet it quite differently, and its screening of the sheet's gap isn't included.", "A stack has a gap if r²SCAN gives it over 0.3 eV at its one k-point. The others are averaged in, and the mean is unsound if they are the majority.", "By our own rule, a cell is partly crystallised if its cations' strongest Bragg peak is over half a perfect crystal's. Glassy ones have 0.15 to 0.4 of it, and some lie between.", "The hybrid's gaps of these glasses can miss those of real films by about 2 eV either way. Silica's is 9.9 eV against a measured 8.9 (Afanas'ev and Stesmans, 2000).", "The quick quench leaves defects in some films, such as molecules of water, or silicon with under four anions."], "this_stack": {"electron_barrier_ev": 2.285, "hole_barrier_ev": 2.529, "r2scan_gap_at_one_k_point_ev": 2.287}, "mean_of_all_stacks": {"electron_barrier_ev": 1.811, "hole_barrier_ev": 3.004, "percent_with_a_gap": 100.0}, "partly_crystallised": false, "strongest_bragg_peak_of_the_cations": 0.178, "closest_pair_across_without_hydrogen": {"atoms": "Se–O", "angstrom": 2.89}, "hydrogens_on_no_anion": 0, "oxygens_with_two_or_more_hydrogens": 0, "quench_ps": 14.4, "structure_from_learned_potential": {"lattice_angstrom": [[11.424, 0.0, 0.0], [-5.712, 9.894, 0.0], [0.0, 0.0, 25.261]], "sites_fractional": [["W", 0.1924, 0.6805, 0.0677], ["Se", 0.858, 0.3463, 0.0022], ["Se", 0.8578, 0.347, 0.1327], ["W", 0.3615, 0.014, 0.0698], ["Se", 0.0253, 0.6816, 0.0023], ["Se", 0.0257, 0.6788, 0.1341], ["W", 0.1931, 0.1812, 0.0694], ["Se", 0.8598, 0.8465, 0.0029], ["Se", 0.8582, 0.8462, 0.1346], ["W", 0.3597, 0.514, 0.0673], ["Se", 0.0261, 0.1784, 0.0028], ["Se", 0.0249, 0.1807, 0.1339], ["W", 0.5259, 0.8467, 0.0681], ["Se", 0.1916, 0.5132, 0.0015], ["Se", 0.1935, 0.5143, 0.1324], ["W", 0.5255, 0.3467, 0.0686], ["Se", 0.1952, 0.0143, 0.0057], ["Se", 0.1926, 0.0132, 0.1351], ["W", 0.6919, 0.68, 0.0683], ["Se", 0.3585, 0.3453, 0.0024], ["Se", 0.3595, 0.3489, 0.1345], ["W", 0.8583, 0.0125, 0.0685], ["Se", 0.5269, 0.6809, 0.0017], ["Se", 0.5247, 0.6795, 0.1338], ["W", 0.6908, 0.1789, 0.0682], ["Se", 0.3597, 0.8483, 0.0026], ["Se", 0.3589, 0.8447, 0.1344], ["W", 0.8584, 0.5144, 0.0679], ["Se", 0.5248, 0.1796, 0.0027], ["Se", 0.527, 0.1815, 0.1351], ["W", 0.0251, 0.8459, 0.0692], ["Se", 0.6914, 0.5133, 0.0022], ["Se", 0.6922, 0.5137, 0.1341], ["W", 0.0257, 0.3468, 0.0676], ["Se", 0.6928, 0.0132, 0.0023], ["Se", 0.6918, 0.0132, 0.1343], ["O", 0.2075, 0.5565, 0.5976], ["Y", 0.1513, 0.4361, 0.8233], ["O", 0.8198, 0.825, 0.7394], ["O", 0.7382, 0.7198, 0.5357], ["Al", 0.9008, 0.7683, 0.6973], ["O", 0.9304, 0.2859, 0.8179], ["Y", 0.686, 0.0777, 0.4574], ["O", 0.3067, 0.0424, 0.6197], ["O", 0.055, 0.3773, 0.2293], ["O", 0.2511, 0.3307, 0.4182], ["O", 0.7624, 0.5696, 0.4566], ["O", 0.1051, 0.9486, 0.3491], ["O", 0.4131, 0.715, 0.6828], ["Al", 0.0366, 0.8619, 0.2887], ["Al", 0.2016, 0.4523, 0.3945], ["Al", 0.7894, 0.304, 0.8015], ["O", 0.8724, 0.0574, 0.6068], ["Y", 0.0959, 0.1358, 0.5976], ["Al", 0.2152, 0.3167, 0.6999], ["O", 0.7232, 0.206, 0.379], ["O", 0.9186, 0.1765, 0.3131], ["O", 0.6589, 0.0644, 0.5555], ["Al", 0.9542, 0.1445, 0.8079], ["O", 0.0964, 0.8316, 0.5764], ["O", 0.9584, 0.459, 0.3178], ["O", 0.9937, 0.51, 0.6664], ["O", 0.8881, 0.7656, 0.8299], ["O", 0.6014, 0.7077, 0.4395], ["O", 0.9747, 0.5441, 0.5286], ["Al", 0.3746, 0.9275, 0.4376], ["Al", 0.4577, 0.707, 0.8326], ["Al", 0.8419, 0.3842, 0.541], ["Al", 0.6031, 0.1313, 0.7294], ["Al", 0.1924, 0.1662, 0.7904], ["Al", 0.5653, 0.3608, 0.5846], ["O", 0.218, 0.7839, 0.4093], ["O", 0.1464, 0.7833, 0.2989], ["O", 0.8995, 0.69, 0.2785], ["Y", 0.1537, 0.6534, 0.4829], ["Al", 0.3844, 0.1691, 0.6707], ["O", 0.4833, 0.4724, 0.4802], ["Al", 0.0168, 0.3503, 0.2953], ["O", 0.1857, 0.2749, 0.5312], ["O", 0.3292, 0.5965, 0.8779], ["O", 0.5485, 0.2829, 0.6464], ["O", 0.9114, 0.6309, 0.3714], ["Y", 0.8572, 0.4132, 0.4087], ["O", 0.0155, 0.923, 0.6629], ["Al", 0.0689, 0.8799, 0.842], ["O", 0.1308, 0.2392, 0.8381], ["O", 0.7934, 0.2969, 0.4817], ["O", 0.3681, 0.5867, 0.385], ["O", 0.7894, 0.0237, 0.7761], ["Y", 0.8888, 0.6672, 0.5614], ["O", 0.6044, 0.5059, 0.7224], ["O", 0.1628, 0.4113, 0.7424], ["O", 0.8392, 0.4684, 0.8236], ["Al", 0.4401, 0.6979, 0.4385], ["O", 0.6424, 0.1338, 0.8056], ["Al", 0.0546, 0.4236, 0.6269], ["O", 0.0868, 0.2942, 0.648], ["Al", 0.9256, 0.9756, 0.4683], ["O", 0.0392, 0.001, 0.2597], ["O", 0.3561, 0.4785, 0.6818], ["O", 0.6698, 0.8503, 0.6558], ["Al", 0.3588, 0.702, 0.6153], ["Al", 0.145, 0.9231, 0.5113], ["Al", 0.4439, 0.204, 0.4716], ["O", 0.784, 0.975, 0.49], ["Al", 0.3085, 0.5754, 0.7255], ["O", 0.0726, 0.4767, 0.4226], ["O", 0.5079, 0.2942, 0.4143], ["O", 0.6321, 0.0987, 0.2885], ["O", 0.5323, 0.9449, 0.7373], ["Al", 0.6453, 0.6109, 0.4844], ["O", 0.7402, 0.3021, 0.7341], ["O", 0.3819, 0.011, 0.3719], ["O", 0.0698, 0.9474, 0.9036], ["O", 0.4972, 0.0835, 0.4687], ["O", 0.0254, 0.7737, 0.4772], ["Y", 0.748, 0.4516, 0.6815], ["O", 0.3283, 0.3023, 0.759], ["O", 0.6341, 0.8126, 0.828], ["O", 0.4359, 0.8806, 0.6172], ["O", 0.7434, 0.4372, 0.5787], ["O", 0.0329, 0.9927, 0.5218], ["Al", 0.1804, 0.2036, 0.469], ["O", 0.9333, 0.6497, 0.7353], ["O", 0.4312, 0.0982, 0.7236], ["Al", 0.0815, 0.6426, 0.7102], ["O", 0.8675, 0.8439, 0.4195], ["O", 0.5142, 0.4767, 0.5915], ["O", 0.7197, 0.9624, 0.3737], ["Al", 0.7787, 0.1434, 0.6065], ["O", 0.3204, 0.6139, 0.488], ["Y", 0.1088, 0.1587, 0.3469], ["Y", 0.4738, 0.4568, 0.3886], ["O", 0.6831, 0.0924, 0.6669], ["O", 0.1007, 0.7495, 0.8237], ["O", 0.8048, 0.659, 0.6457], ["Y", 0.3542, 0.4835, 0.5438], ["O", 0.6779, 0.6833, 0.3434], ["Y", 0.4483, 0.0293, 0.5605], ["Y", 0.8656, 0.0126, 0.6961], ["O", 0.2509, 0.2035, 0.6637], ["Al", 0.5458, 0.8966, 0.6723], ["Al", 0.4781, 0.4598, 0.7717], ["O", 0.1555, 0.3733, 0.332], ["Y", 0.6896, 0.871, 0.5646], ["Al", 0.9021, 0.7132, 0.4299], ["Al", 0.2179, 0.8853, 0.358], ["O", 0.544, 0.478, 0.8349], ["Al", 0.7623, 0.6022, 0.3246], ["O", 0.8962, 0.3132, 0.5911], ["O", 0.048, 0.1332, 0.749], ["Al", 0.0021, 0.6248, 0.3124], ["Al", 0.7136, 0.8123, 0.3888], ["O", 0.3498, 0.2613, 0.3239], ["Al", 0.6153, 0.9629, 0.8015], ["O", 0.4095, 0.5813, 0.7824], ["O", 0.4851, 0.2384, 0.5381], ["Al", 0.798, 0.852, 0.8077], ["O", 0.0321, 0.1148, 0.4294], ["Al", 0.7523, 0.1003, 0.3346], ["O", 0.485, 0.6897, 0.5803], ["Al", 0.154, 0.902, 0.6388], ["O", 0.1764, 0.8119, 0.6898], ["O", 0.1908, 0.0125, 0.8022], ["O", 0.4892, 0.8677, 0.441], ["Y", 0.5644, 0.6156, 0.6577], ["O", 0.2844, 0.8866, 0.5043], ["Al", 0.9241, 0.6366, 0.8075], ["O", 0.6536, 0.4321, 0.3287], ["O", 0.4389, 0.8518, 0.8266], ["Y", 0.5356, 0.2104, 0.3419], ["Y", 0.3048, 0.8872, 0.7706], ["O", 0.2618, 0.1029, 0.4737], ["O", 0.905, 0.9981, 0.8503], ["O", 0.2079, 0.6492, 0.7526], ["H", 0.9841, 0.3635, 0.2053], ["H", 0.9972, 0.0038, 0.2271], ["H", 0.6133, 0.0542, 0.2547], ["H", 0.3558, 0.2992, 0.2892], ["H", 0.9618, 0.9941, 0.8788], ["H", 0.6212, 0.4671, 0.8404], ["H", 0.151, 0.029, 0.913], ["H", 0.3167, 0.6338, 0.9102]]}, "structure_after_r2scan": {"lattice_angstrom": [[11.424, 0.0, 0.0], [-5.712, 9.894, 0.0], [0.0, 0.0, 25.261]], "sites_fractional": [["W", 0.2144, 0.6931, 0.0665], ["Se", 0.8811, 0.3594, 0.0], ["Se", 0.8794, 0.3595, 0.1309], ["W", 0.3834, 0.0264, 0.0676], ["Se", 0.0485, 0.6944, 1.0], ["Se", 0.0478, 0.6921, 0.1329], ["W", 0.215, 0.1933, 0.0672], ["Se", 0.8813, 0.8584, 0.0006], ["Se", 0.8809, 0.8592, 0.1328], ["W", 0.382, 0.5265, 0.0663], ["Se", 0.0488, 0.1919, 0.0001], ["Se", 0.0474, 0.1921, 0.1327], ["W", 0.5481, 0.8587, 0.0665], ["Se", 0.214, 0.5258, 0.0008], ["Se", 0.2151, 0.5263, 0.1321], ["W", 0.5481, 0.3592, 0.0666], ["Se", 0.2178, 0.027, 0.0027], ["Se", 0.2153, 0.0262, 0.1334], ["W", 0.714, 0.6924, 0.0666], ["Se", 0.3811, 0.3589, 0.0004], ["Se", 0.382, 0.3604, 0.1329], ["W", 0.8817, 0.0258, 0.0663], ["Se", 0.5483, 0.6928, 1.0], ["Se", 0.5477, 0.6924, 0.1328], ["W", 0.7135, 0.1918, 0.066], ["Se", 0.3817, 0.8599, 0.0006], ["Se", 0.3817, 0.8581, 0.1331], ["W", 0.8815, 0.5275, 0.0659], ["Se", 0.5472, 0.1922, 0.0003], ["Se", 0.5494, 0.1936, 0.1332], ["W", 0.0481, 0.8592, 0.067], ["Se", 0.7139, 0.5261, 0.0], ["Se", 0.7149, 0.5262, 0.1326], ["W", 0.0478, 0.3584, 0.0664], ["Se", 0.7146, 0.0253, 0.0001], ["Se", 0.7149, 0.0261, 0.1324], ["O", 0.2002, 0.5532, 0.5988], ["Y", 0.144, 0.4333, 0.8224], ["O", 0.8129, 0.8208, 0.7402], ["O", 0.7322, 0.7155, 0.5364], ["Al", 0.896, 0.7651, 0.6988], ["O", 0.9242, 0.2831, 0.818], ["Y", 0.6807, 0.0781, 0.459], ["O", 0.3039, 0.0384, 0.6217], ["O", 0.0601, 0.3699, 0.2295], ["O", 0.2439, 0.3268, 0.4194], ["O", 0.7554, 0.5656, 0.4552], ["O", 0.1025, 0.9481, 0.3506], ["O", 0.4063, 0.7138, 0.6836], ["Al", 0.0325, 0.8608, 0.2904], ["Al", 0.1939, 0.4491, 0.3956], ["Al", 0.7827, 0.3012, 0.8024], ["O", 0.8653, 0.0535, 0.6067], ["Y", 0.0878, 0.131, 0.5971], ["Al", 0.2102, 0.3144, 0.6987], ["O", 0.7168, 0.1966, 0.3798], ["O", 0.9138, 0.1738, 0.3137], ["O", 0.6539, 0.0636, 0.5553], ["Al", 0.948, 0.1418, 0.808], ["O", 0.0907, 0.8349, 0.5773], ["O", 0.9587, 0.4592, 0.3157], ["O", 0.9863, 0.5055, 0.6678], ["O", 0.8835, 0.7645, 0.8312], ["O", 0.5938, 0.7017, 0.4406], ["O", 0.9712, 0.5439, 0.5311], ["Al", 0.3694, 0.9244, 0.4389], ["Al", 0.4515, 0.7037, 0.8316], ["Al", 0.8367, 0.3838, 0.5409], ["Al", 0.5973, 0.1289, 0.73], ["Al", 0.1863, 0.1636, 0.7898], ["Al", 0.5597, 0.3577, 0.585], ["O", 0.2145, 0.7809, 0.4098], ["O", 0.1437, 0.7848, 0.299], ["O", 0.896, 0.6889, 0.2802], ["Y", 0.1465, 0.6481, 0.483], ["Al", 0.3797, 0.1672, 0.6716], ["O", 0.4775, 0.4665, 0.4818], ["Al", 0.0144, 0.3472, 0.2952], ["O", 0.1776, 0.2718, 0.5317], ["O", 0.3205, 0.5935, 0.8759], ["O", 0.544, 0.2794, 0.6469], ["O", 0.9144, 0.6318, 0.3724], ["Y", 0.8436, 0.4082, 0.4062], ["O", 0.0107, 0.9199, 0.6649], ["Al", 0.065, 0.8785, 0.8425], ["O", 0.1247, 0.2364, 0.8377], ["O", 0.7864, 0.2983, 0.4812], ["O", 0.3609, 0.5834, 0.3865], ["O", 0.7831, 0.0204, 0.7763], ["Y", 0.8847, 0.6664, 0.563], ["O", 0.5983, 0.5022, 0.7229], ["O", 0.1573, 0.4075, 0.7417], ["O", 0.8318, 0.4653, 0.825], ["Al", 0.4336, 0.6949, 0.4399], ["O", 0.6368, 0.131, 0.8067], ["Al", 0.047, 0.4201, 0.6275], ["O", 0.0792, 0.2897, 0.6478], ["Al", 0.9164, 0.9708, 0.4672], ["O", 0.0359, 0.0008, 0.2619], ["O", 0.3494, 0.4769, 0.6804], ["O", 0.6634, 0.8474, 0.6563], ["Al", 0.3524, 0.6986, 0.6159], ["Al", 0.1391, 0.9213, 0.5114], ["Al", 0.4378, 0.2021, 0.472], ["O", 0.7749, 0.9694, 0.4893], ["Al", 0.3027, 0.5722, 0.7253], ["O", 0.0635, 0.4731, 0.4225], ["O", 0.5016, 0.2901, 0.4141], ["O", 0.6251, 0.0927, 0.2889], ["O", 0.527, 0.9432, 0.7377], ["Al", 0.6397, 0.6058, 0.4851], ["O", 0.7341, 0.2994, 0.7349], ["O", 0.378, 0.0087, 0.3734], ["O", 0.0725, 0.9531, 0.9035], ["O", 0.4909, 0.0813, 0.4698], ["O", 0.0192, 0.77, 0.4782], ["Y", 0.742, 0.4487, 0.682], ["O", 0.3221, 0.299, 0.7581], ["O", 0.6278, 0.8092, 0.8281], ["O", 0.4323, 0.8774, 0.6166], ["O", 0.7372, 0.4353, 0.5784], ["O", 0.0254, 0.9903, 0.5206], ["Al", 0.1709, 0.1986, 0.4698], ["O", 0.928, 0.6467, 0.737], ["O", 0.4252, 0.0962, 0.7249], ["Al", 0.0751, 0.6381, 0.7116], ["O", 0.8598, 0.8381, 0.419], ["O", 0.5094, 0.4736, 0.5929], ["O", 0.7109, 0.9496, 0.3701], ["Al", 0.7728, 0.141, 0.6067], ["O", 0.3138, 0.6087, 0.4891], ["Y", 0.1046, 0.1572, 0.3474], ["Y", 0.4661, 0.4535, 0.3909], ["O", 0.6764, 0.0901, 0.6669], ["O", 0.0951, 0.747, 0.8249], ["O", 0.8012, 0.6566, 0.6469], ["Y", 0.3482, 0.4787, 0.5455], ["O", 0.6659, 0.6642, 0.3461], ["Y", 0.442, 0.0268, 0.5611], ["Y", 0.8596, 0.0086, 0.6963], ["O", 0.2455, 0.2009, 0.6627], ["Al", 0.5401, 0.8947, 0.6726], ["Al", 0.472, 0.4552, 0.772], ["O", 0.1515, 0.3703, 0.3331], ["Y", 0.6814, 0.8673, 0.5644], ["Al", 0.8976, 0.71, 0.4305], ["Al", 0.2147, 0.8833, 0.3589], ["O", 0.5339, 0.4673, 0.8356], ["Al", 0.7616, 0.5951, 0.3266], ["O", 0.8895, 0.3108, 0.5912], ["O", 0.041, 0.1286, 0.7491], ["Al", 0.002, 0.6247, 0.3125], ["Al", 0.704, 0.8016, 0.3883], ["O", 0.3522, 0.2649, 0.3237], ["Al", 0.6093, 0.9602, 0.802], ["O", 0.4067, 0.5783, 0.7814], ["O", 0.4772, 0.2351, 0.5389], ["Al", 0.7926, 0.8501, 0.8083], ["O", 0.0238, 0.1114, 0.4291], ["Al", 0.7461, 0.093, 0.3344], ["O", 0.4785, 0.6848, 0.5812], ["Al", 0.1494, 0.9001, 0.6402], ["O", 0.1698, 0.8071, 0.6907], ["O", 0.1847, 0.0097, 0.8017], ["O", 0.4846, 0.8651, 0.4435], ["Y", 0.5602, 0.6139, 0.6584], ["O", 0.2776, 0.8832, 0.5051], ["Al", 0.9184, 0.6341, 0.8093], ["O", 0.6738, 0.4235, 0.3326], ["O", 0.4327, 0.8486, 0.8265], ["Y", 0.5305, 0.2058, 0.3417], ["Y", 0.2996, 0.8853, 0.7709], ["O", 0.2551, 0.1002, 0.4745], ["O", 0.8973, 0.9965, 0.8513], ["O", 0.2014, 0.6439, 0.7539], ["H", 0.9931, 0.365, 0.2053], ["H", 0.9921, 0.0062, 0.2303], ["H", 0.6006, 0.0444, 0.256], ["H", 0.3546, 0.3019, 0.289], ["H", 0.9562, 0.9938, 0.8791], ["H", 0.6114, 0.4571, 0.8417], ["H", 0.1519, 0.0406, 0.9075], ["H", 0.3054, 0.6334, 0.9068]]}, "definitions": "The barrier for holes is the channel's valence edge less the insulator's, and that for electrons is the insulator's conduction edge less the channel's. By our own rule, the glass's valence edge passes over one filled level for every 20 anions, which in oxides usually puts it 0.2 to 0.7 eV under the highest, and with nitrogen can put it further. Its conduction edge passes over up to as many empty levels that are spread over fewer than ten atoms.", "run_times": ["r²SCAN and HSE06 on the channel in our DFT code, 2 runs (3 to 12 atoms): 24 to 45 s each on 16 vCPUs (AMD EPYC, Intel Xeon).", "melt, quench and vibrations of the glass with PET-MAD, 6 runs (115 atoms): 1,015 to 2,264 s each on 4 vCPUs (AMD EPYC, Intel Xeon).", "r²SCAN relaxation of the glass in our DFT code, 6 runs (115 atoms): 102 to 998 s each on 16 vCPUs (AMD EPYC, Intel Xeon).", "levels of the glass in our DFT code, once with HSE06 and twice with dielectric-dependent PBE0, 6 runs (115 atoms): 194 to 282 s each on 16 vCPUs (AMD EPYC, Intel Xeon).", "melt and quench of the film with PET-MAD, 16 runs (147 atoms): 1,697 to 2,931 s each on 4 vCPUs (AMD EPYC).", "relaxation of the sheet on the film with PET-MAD and D3, 16 runs (183 atoms): 533 to 839 s each on 4 vCPUs (AMD EPYC).", "r²SCAN+rVV10 relaxation of the stack in our DFT code, 16 runs (183 atoms): 62 to 148 s each on 16 vCPUs (AMD EPYC, Intel Xeon)."]}